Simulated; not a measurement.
{"formula": "ZnInGa2", "space_group": "P4/mmm", "property": "relaxed structure and formation energy", "method": {"name": "r²SCAN", "program": "dft", "known_error": "On alloys and other crystals with few anions or none in our tests, it missed measured formation enthalpies by 0.05 eV per atom and volumes by 1.5% on average. Its competing phases and elements may have used any of our builds. Put on one zero, their energies agreed within 0.13 meV per atom in nine of ten, but about one magnetic run in fifty ended in another state."}, "notes": ["The hull is built from a list of measured and predicted phases of these elements, in the same method. Most of those were relaxed by a learned potential and then loosely by DFT, which in a few left the potential's cell as it was.", "The states at the Fermi level are averaged over about 0.1 eV.", "The formation energy is relative to hcp Zn, tetragonal In and α-Ga.", "Our list of phases has no other structure of this formula, so none was compared."], "caution": "Some of these results are doubtful; see the notes after them.", "structure": {"cell": {"a": 3.03, "c": 8.349}, "sites": [["Zn", "1a", 0, 0, 0], ["In", "1b", 0, 0, 0.5], ["Ga", "2h", 0.5, 0.5, 0.2139]], "relaxed_in": "r²SCAN", "before_relaxation": {"source": "a calculated one from the Alexandria database", "space_group": "P4/mmm", "cell": {"a": 3.399, "c": 7.049}, "sites": [["Zn", "1a", 0, 0, 0], ["In", "1b", 0, 0, 0.5], ["Ga", "2h", 0.5, 0.5, 0.2161]]}}, "values": {"formation_energy_eV_per_atom": 0.124, "energy_above_hull_meV_per_atom": 128, "cohesive_energy_eV_per_atom": 2.26, "band_gap_eV": 0.0, "states_at_fermi_level_per_eV_per_atom": 0.34, "unenhanced_sommerfeld_coefficient_mJ_per_K2_per_mol_of_atoms": 0.8, "density_g_per_cm3": 6.92, "volume_Å3_per_atom": 19.17, "magnetic_order": "none", "dimensions_of_bonding": 3, "is_polar": false, "nearest_neighbours_Å": {"Zn–Ga": 2.79, "In–In": 3.03}, "neighbours": {"Zn": "8 Ga at 2.79 Å and 4 Zn at 3.03 Å [cuboctahedron]", "In": "4 In at 3.03 Å and 8 Ga at 3.21 Å [cuboctahedron]", "Ga": "4 Zn at 2.79 Å, 4 Ga at 3.03 Å and 4 In at 3.21 Å"}, "lowest_mixture_of_other_formulas": [{"formula": "Ga", "share_of_atoms": 0.5}, {"formula": "ZnIn2", "space_group": "Fm-3m", "share_of_atoms": 0.375, "formation_energy_eV_per_atom": -0.011, "structure_is_from": "Alexandria"}, {"formula": "Zn", "share_of_atoms": 0.125}], "energy_above_that_mixture_meV_per_atom": 128}, "notes_on_the_results": {"notes": ["DFT reaches this structure both by itself and after a learned potential has taken the relaxation's first steps. No distortion of lower symmetry was looked for, except any that an order of spins or orbitals brings, so the crystal may be unstable against one.", "The crystal's relaxation moved far from the starting structure.", "No moments survive from a start with parallel spins."]}, "run_times": {"relaxation_and_ground_state": ["The learned potential PET-MAD, first guess at the structure, which DFT may not use (4 atoms): 14 s on 4 vCPUs (AMD EPYC).", "r²SCAN single point, 6 runs (4 atoms): from 6 s (128 k-points, spin-polarised) to 12 s (384 k-points, light settings) on 4 vCPUs (Intel Xeon), summing to 57 s.", "r²SCAN relaxation, 5 runs (4 atoms): from 5 s (196 k-points, 2 steps) to 35 s (432 k-points, 12 steps) on 4 vCPUs (Intel Xeon), summing to 92 s.", "r²SCAN relaxation, 2 runs (4 atoms): 14 s (2,700 k-points, 11 steps) and 17 s (2,890 k-points, 14 steps) on 16 vCPUs (Intel Xeon).", "r²SCAN single point with band energies (4 atoms, 588 k-points, bands at 270 k-points): 16 s on 4 vCPUs (Intel Xeon).", "Together these used 20 vCPU-minutes."]}}